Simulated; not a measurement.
{"formula": "V6Ni16Si7", "space_group": "Fm-3m", "property": "plasma frequency and Fermi velocity", "method": {"name": "r²SCAN", "program": "The DFT code and BoltzTraP2 26.3.1", "known_error": "In our tests on 28 metals, its plasma frequencies missed the measured ones by 13% in the median and were mostly too high, most of all in the magnets Fe and FeSn, at 1.7 and 2.6 times the measured."}, "notes": ["BoltzTraP2 interpolated the bands from 1063 irreducible k-points. The sums over the Fermi surface are at 300 K, without spin–orbit coupling, averaged over magnetic domains. The plasma frequency is Drude's, unscreened. All electrons are taken to have one mean free path λ, which isn't calculated. Correlations that make electrons heavier are left out.", "These are the figures of the magnetic order that is given, and can change much with that order.", "The remaining notes are on the crystal's structure and ground state.", "r²SCAN can give a metal moments that are too large, or that the real one lacks, and can choose the wrong order."], "caution": "The crystal's structure or ground state is in some doubt; see the notes after the results.", "structure": {"cell": {"a": 10.997}, "sites": [["V", "24e", 0.303, 0, 0], ["Ni", "32f", 0.117, 0.117, 0.117], ["Ni", "32f", 0.3324, 0.3324, 0.3324], ["Si", "4a", 0, 0, 0], ["Si", "24d", 0, 0.25, 0.25]], "relaxed_in": "r²SCAN", "starting_structure": "a calculated one from the Materials Project"}, "values": {"plasma_frequency_eV": 1.84, "rms_fermi_velocity_1e5_m_per_s": 1.52, "resistivity_times_mean_free_path_1e-16_ohm_m2": 24.1, "spin_polarisation_of_current_percent": 6}, "ground_state": {"method": "r²SCAN", "program": "dft", "energy_above_hull_meV_per_atom": 0, "magnetic_order": "ferrimagnetic"}, "notes_on_the_results": {"notes": ["The mean plasma frequency is 1.34 eV for the majority spin and 1.26 eV for the minority spin, which add in squares. In these sums the two spins have 0.30 and 0.35 states per eV and atom, with root-mean-square velocities of 1.63 and 1.41 × 10⁵ m/s. With one relaxation time, the current's spin polarisation is 6%, in favour of the majority spin.", "The remaining notes are on the crystal's structure and ground state.", "A non-collinear magnetic order, of which none was calculated, is likely to be lower.", "In its magnetic order, a distortion shifts atoms by up to 0.02 Å, which is averaged out in the structure that is given."]}, "run_times": {"this_property": ["r²SCAN single point with band energies, 18 runs (29 atoms, 7×7×7 k-mesh, spin-polarised): from 52 s (bands at 30 k-points) to 2.9 min (bands at 163 k-points) on 16 vCPUs (AMD EPYC), summing to 36 min.", "BoltzTraP2, band interpolation and Boltzmann transport, 5 runs (29 atoms, 29 bands): from 9 s (66 irreducible k-points) to 20 s (1,063 irreducible k-points) on 4 vCPUs (AMD EPYC), summing to 59 s.", "Together these used 9.6 vCPU-hours."]}}